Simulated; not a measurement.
{"material": "amorphous SiO₂/largely crystalline HfO₂ with an oxide layer of 75% Ba and 25% Ti", "family": "dipole layers between amorphous silica and largely crystalline hafnia", "design": {"dopant": "Ba", "codopant": "Ti", "share": 25}, "added_cations_1e14_per_cm2": {"Ba": 5.44, "Ti": 1.81}, "method": "Learned potentials made this structure. NEP89 quenched the two films, and PET-MAD relaxed them, and then, with every mass set to 25 u, melted the middle of the stack at 5000 K, held it at 3200 K for 4.5 ps, cooled it to 1400 K in 9 ps and then to 100 K, and relaxed it. r²SCAN at 500 eV (PAW, Γ point, dipole correction) then relaxed it for up to 12 steps, towards 0.12 eV/Å. Atoms tagged 0 stayed where the potentials put them, and those tagged 2 moved as one body. The undoped stacks' and crystalline oxides' values were calculated beforehand in the DFT code, with the same PAW files. A threshold shift is the vacuum step of a blank, which is the same stack with a layer of HfO₂, less this stack's.", "check_against_measurements": "This method missed its check: for six elements, differences between mean shifts were 0.32 V off, where 0.25 was allowed and predicting no change gives 0.44. That supports a large change's direction, and not its size. The other quantities are unchecked. No measured shift was compared for Ba. Measured with Ti alone, in other stacks: about +0.25 V for 1 nm of its oxide (Maeng et al., Applied Physics Letters 96, 082905, 2010).", "limits": "There is no silicon channel, gate metal or fixed charge, and the layer was put at the interface by hand. The potentials have no explicit long-range electrostatics. PET-MAD's energies favour large dipoles more than r²SCAN's do, so it probably exaggerates differences between layers. The slab's free faces can set its gap. The melt's height is fixed by an assumed volume for each oxide, which the added thickness mostly repeats.", "note": "This is one small glass. Its step scatters from glass to glass by 0.6 to 1.2 V, depending on the layer, so only the mean of many is a prediction. A state's shares are as the DFT code divides it among the atoms, and another division would give other shares.", "zero_of_the_shifts": "The blank only adds HfO₂ to HfO₂, which should shift nothing, yet its vacuum step lies 0.26 ± 0.05 V from that of the stack with no layer, for an unknown cause. So the zero of these shifts is unsure by about that much, and those from the blank were mostly more negative than the measured ones.", "threshold_shift_of_all_cells_V": {"mean": -1.033, "standard_error": 0.081, "cells": 127, "mean_from_the_stack_with_no_layer": -0.768}, "r2SCAN": {"vacuum_step_hafnia_less_silica_eV": -1.099, "slab_gap_eV": 3.531, "highest_filled_state_shares": {"Si": 0.0, "O": 0.94, "Hf": 0.05, "Ba": 0.0, "Ti": 0.01}, "lowest_empty_state_shares": {"Si": 0.0, "O": 0.21, "Hf": 0.06, "Ba": 0.01, "Ti": 0.73}, "threshold_shift_V": -0.32, "largest_force_left_eV_per_angstrom": 0.095, "dopants": {"Ba": {"effective_coordination_number": 6.17, "oxygen_bond_angstrom": 2.76, "share_of_its_oxygens_on_Si": 0.55, "share_of_its_oxygens_on_Hf": 0.55}, "Ti": {"effective_coordination_number": 3.85, "oxygen_bond_angstrom": 1.842, "share_of_its_oxygens_on_Si": 0.33, "share_of_its_oxygens_on_Hf": 0.78}}, "Si_O_Si_bridges": 44, "oxygens_on_one_Si": 10, "O_O_bonds": 0}, "structure_from_the_learned_potentials": {"cell_angstrom": [10.5, 10.5, 29.0], "elements": "Si O O Si Si Si Si O O Si Si O Si O O O O O O Si O O Si O O O O Si O Si O Si O O O O O O Si O O O Si O Si O Si Si O Si O Si Si O O Si O O O O O O O Si O Si O O O O O O O O O Hf Hf Hf O O O Hf O Hf O Hf O Hf Hf Hf O O O Hf O O Hf Hf O O Hf Hf O O O Hf O O Hf O O Hf O O O O O Hf Hf O O Hf O O Hf O O Hf Hf O O O O O O O O O O O Hf O O O Ba Ba Ba O O O Ti O Ba O Ti O O Ba O Ba O O", "tags": "000110000011010101110110011001011111011101001111100011011110010010101010121212222212222122112112112121211122111211212122112212222111211211211122111111111111111111", "positions_angstrom": [[0.76, 0.581, 5.726], [4.452, 4.374, 7.892], [8.65, 3.185, 6.615], [4.097, 4.126, 13.582], [9.943, 5.333, 10.107], [4.683, 7.5, 6.425], [5.706, 1.906, 5.818], [0.191, 9.733, 6.433], [2.17, 0.05, 5.074], [8.631, 1.666, 6.026], [6.65, 7.662, 10.522], [5.014, 7.377, 10.175], [9.533, 9.768, 7.575], [1.789, 6.919, 12.326], [4.379, 6.017, 5.813], [2.689, 4.623, 12.922], [1.183, 1.844, 6.651], [2.576, 1.489, 11.746], [8.734, 5.12, 11.153], [3.78, 2.881, 16.532], [5.341, 3.475, 5.554], [5.911, 10.309, 9.13], [8.13, 5.965, 12.431], [3.704, 10.429, 7.329], [3.813, 7.754, 7.781], [3.686, 3.778, 15.188], [10.211, 6.851, 9.563], [9.352, 4.511, 7.219], [2.787, 3.875, 5.915], [1.902, 0.585, 12.934], [4.206, 8.718, 5.435], [1.348, 5.33, 12.437], [10.166, 9.666, 9.066], [0.27, 4.99, 13.572], [5.069, 5.396, 13.817], [5.345, 1.035, 11.46], [7.197, 1.58, 5.276], [8.305, 8.372, 10.568], [3.337, 4.237, 9.083], [6.255, 9.131, 11.39], [8.646, 0.603, 7.268], [6.796, 6.678, 11.844], [1.56, 3.396, 6.863], [2.054, 3.38, 8.408], [3.652, 7.276, 9.348], [0.761, 4.816, 10.949], [1.787, 8.338, 11.554], [4.064, 2.079, 11.18], [2.578, 8.246, 10.147], [7.62, 7.162, 7.574], [9.89, 1.242, 5.033], [4.726, 0.668, 8.359], [6.432, 0.122, 10.675], [3.845, 3.587, 10.449], [8.622, 8.436, 7.571], [9.789, 8.357, 10.045], [7.143, 6.882, 9.083], [3.859, 1.362, 9.521], [7.548, 1.364, 20.268], [9.582, 4.357, 8.815], [0.354, 4.46, 6.584], [0.254, 8.802, 11.282], [4.675, 0.869, 5.099], [4.265, 4.461, 6.268], [7.933, 0.668, 10.907], [3.661, 10.243, 5.703], [2.953, 5.8, 9.38], [8.454, 5.859, 6.99], [8.121, 1.039, 15.966], [5.608, 1.663, 7.436], [7.831, 5.106, 13.778], [6.298, 7.531, 6.687], [9.89, 5.003, 20.26], [6.436, 1.523, 23.965], [5.369, 8.894, 20.3], [4.998, 1.522, 22.439], [3.556, 3.056, 19.836], [10.253, 5.018, 22.435], [6.11, 10.271, 22.152], [8.88, 5.016, 23.903], [3.584, 6.778, 21.96], [10.248, 1.522, 22.436], [6.365, 4.78, 16.453], [4.995, 8.524, 22.445], [3.582, 10.275, 21.957], [7.583, 10.271, 23.537], [8.842, 3.262, 21.952], [3.241, 6.778, 19.745], [7.586, 6.77, 23.537], [7.586, 3.267, 23.535], [0.296, 0.824, 12.819], [1.841, 6.166, 18.59], [3.624, 8.527, 23.917], [0.273, 4.982, 18.342], [4.504, 4.953, 20.173], [8.836, 6.772, 21.952], [3.724, 10.14, 19.813], [7.251, 9.989, 20.224], [1.184, 8.522, 23.964], [7.324, 4.884, 20.043], [2.333, 6.772, 23.542], [8.414, 3.049, 19.775], [6.119, 3.27, 22.144], [4.808, 1.484, 20.343], [7.948, 7.011, 15.584], [0.821, 1.788, 18.688], [0.869, 3.27, 22.144], [6.441, 5.018, 23.965], [2.828, 0.11, 16.356], [2.359, 0.888, 14.451], [6.847, 6.924, 18.46], [2.335, 3.27, 23.538], [1.707, 3.597, 19.256], [8.688, 8.617, 20.001], [0.862, 6.772, 22.151], [2.537, 8.584, 20.021], [0.86, 10.273, 22.151], [8.421, 6.593, 19.81], [2.331, 10.273, 23.541], [8.876, 8.522, 23.907], [6.111, 9.724, 15.774], [5.645, 8.299, 17.388], [3.626, 1.522, 23.913], [3.591, 3.268, 21.956], [6.013, 4.852, 18.447], [6.111, 6.773, 22.153], [1.189, 5.019, 23.964], [10.247, 8.523, 22.437], [5.002, 5.019, 22.44], [9.574, 6.586, 18.241], [4.692, 1.531, 16.353], [6.922, 3.084, 18.392], [8.832, 10.273, 21.95], [4.329, 6.938, 18.145], [2.493, 1.223, 19.611], [6.436, 8.521, 23.967], [10.171, 1.622, 20.271], [6.942, 9.982, 18.178], [1.183, 1.525, 23.966], [5.334, 7.228, 15.716], [9.691, 6.284, 14.895], [4.134, 9.801, 17.864], [3.63, 5.021, 23.909], [8.876, 1.517, 23.91], [0.023, 2.64, 15.202], [4.765, 8.665, 13.609], [8.773, 9.58, 13.123], [4.232, 3.682, 17.908], [0.202, 7.828, 15.312], [9.805, 3.097, 18.12], [6.584, 0.697, 16.678], [0.19, 5.028, 16.287], [9.515, 8.972, 17.262], [2.362, 9.501, 12.538], [6.489, 5.857, 15.103], [3.065, 8.934, 15.502], [2.279, 2.319, 16.852], [10.24, 1.692, 10.417], [4.523, 2.868, 12.708], [2.613, 6.523, 15.996], [9.186, 7.077, 12.956], [1.012, 0.185, 17.357]]}, "structure_after_r2SCAN": {"cell_angstrom": [10.5, 10.5, 29.0], "elements": "Si O O Si Si Si Si O O Si Si O Si O O O O O O Si O O Si O O O O Si O Si O Si O O O O O O Si O O O Si O Si O Si Si O Si O Si Si O O Si O O O O O O O Si O Si O O O O O O O O O Hf Hf Hf O O O Hf O Hf O Hf O Hf Hf Hf O O O Hf O O Hf Hf O O Hf Hf O O O Hf O O Hf O O Hf O O O O O Hf Hf O O Hf O O Hf O O Hf Hf O O O O O O O O O O O Hf O O O Ba Ba Ba O O O Ti O Ba O Ti O O Ba O Ba O O", "tags": "000110000011010101110110011001011111011101001111100011011110010010101010121212222212222122112112112121211122111211212122112212222111211211211122111111111111111111", "positions_angstrom": [[0.76, 0.581, 5.726], [4.452, 4.374, 7.892], [8.65, 3.185, 6.615], [4.034, 4.042, 13.455], [9.929, 5.358, 10.061], [4.683, 7.5, 6.425], [5.706, 1.906, 5.818], [0.191, 9.733, 6.433], [2.17, 0.05, 5.074], [8.631, 1.666, 6.026], [6.607, 7.659, 10.478], [4.945, 7.411, 10.184], [9.533, 9.768, 7.575], [1.805, 6.919, 12.268], [4.379, 6.017, 5.813], [2.658, 4.592, 12.789], [1.183, 1.844, 6.651], [2.48, 1.511, 11.605], [8.702, 5.098, 11.064], [3.678, 2.676, 16.29], [5.341, 3.475, 5.554], [5.89, 10.27, 9.098], [8.076, 5.916, 12.333], [3.704, 10.429, 7.329], [3.813, 7.754, 7.781], [3.604, 3.696, 15.038], [10.155, 6.867, 9.488], [9.352, 4.511, 7.219], [2.787, 3.875, 5.915], [1.799, 0.576, 12.75], [4.206, 8.718, 5.435], [1.331, 5.33, 12.338], [10.143, 9.682, 9.069], [0.234, 4.974, 13.434], [5.031, 5.294, 13.6], [5.283, 0.988, 11.389], [7.197, 1.58, 5.276], [8.235, 8.372, 10.491], [3.335, 4.232, 9.073], [6.232, 9.113, 11.372], [8.646, 0.603, 7.268], [6.739, 6.641, 11.773], [1.56, 3.396, 6.863], [2.054, 3.38, 8.408], [3.604, 7.272, 9.325], [0.762, 4.852, 10.853], [1.708, 8.326, 11.467], [4.014, 2.042, 11.116], [2.476, 8.228, 10.051], [7.62, 7.162, 7.574], [9.89, 1.242, 5.033], [4.726, 0.668, 8.359], [6.392, 0.096, 10.647], [3.874, 3.577, 10.418], [8.622, 8.436, 7.571], [9.728, 8.359, 10.009], [7.074, 6.862, 9.053], [3.834, 1.37, 9.474], [7.39, 1.118, 19.979], [9.582, 4.357, 8.815], [0.354, 4.46, 6.584], [0.157, 8.728, 11.279], [4.675, 0.869, 5.099], [4.265, 4.461, 6.268], [7.882, 0.652, 10.866], [3.661, 10.243, 5.703], [2.94, 5.788, 9.366], [8.454, 5.859, 6.99], [8.016, 0.739, 15.597], [5.608, 1.663, 7.436], [7.798, 4.983, 13.631], [6.298, 7.531, 6.687], [9.75, 4.72, 19.97], [6.28, 1.244, 23.655], [5.22, 8.638, 19.978], [4.842, 1.243, 22.13], [3.424, 2.78, 19.554], [10.098, 4.738, 22.125], [5.955, 9.992, 21.843], [8.725, 4.737, 23.594], [3.429, 6.498, 21.65], [10.092, 1.242, 22.126], [6.272, 4.564, 16.2], [4.84, 8.244, 22.135], [3.427, 9.996, 21.647], [7.428, 9.991, 23.227], [8.687, 2.983, 21.642], [3.131, 6.513, 19.457], [7.43, 6.491, 23.228], [7.431, 2.988, 23.225], [0.189, 0.801, 12.639], [1.744, 5.895, 18.303], [3.469, 8.248, 23.607], [0.168, 4.731, 18.087], [4.38, 4.695, 19.902], [8.68, 6.493, 21.643], [3.556, 9.87, 19.499], [7.097, 9.752, 19.93], [1.028, 8.243, 23.654], [7.202, 4.606, 19.772], [2.178, 6.493, 23.232], [8.302, 2.78, 19.466], [5.964, 2.991, 21.834], [4.675, 1.197, 20.031], [7.819, 6.902, 15.45], [0.708, 1.544, 18.399], [0.714, 2.99, 21.834], [6.286, 4.739, 23.655], [2.722, -0.088, 16.057], [2.209, 0.865, 14.274], [6.718, 6.656, 18.206], [2.18, 2.991, 23.229], [1.586, 3.343, 18.996], [8.527, 8.358, 19.721], [0.707, 6.493, 21.841], [2.385, 8.309, 19.711], [0.705, 9.994, 21.841], [8.282, 6.331, 19.517], [2.176, 9.994, 23.231], [8.721, 8.243, 23.598], [5.962, 9.502, 15.466], [5.551, 8.071, 17.146], [3.471, 1.243, 23.604], [3.436, 2.989, 21.646], [5.907, 4.585, 18.187], [5.956, 6.494, 21.844], [1.034, 4.74, 23.655], [10.092, 8.244, 22.127], [4.847, 4.74, 22.131], [9.471, 6.348, 17.98], [4.583, 1.333, 16.054], [6.85, 2.838, 18.061], [8.677, 9.994, 21.641], [4.208, 6.727, 17.872], [2.339, 0.962, 19.374], [6.281, 8.242, 23.658], [10.018, 1.334, 19.955], [6.828, 9.748, 17.866], [1.028, 1.246, 23.656], [5.195, 7.029, 15.494], [9.59, 6.154, 14.788], [4.016, 9.566, 17.559], [3.474, 4.742, 23.6], [8.721, 1.238, 23.6], [-0.119, 2.473, 14.976], [4.611, 8.276, 13.297], [8.618, 9.576, 13.103], [4.157, 3.425, 17.677], [0.123, 7.664, 15.226], [9.702, 2.845, 17.813], [6.465, 0.447, 16.343], [0.082, 4.816, 16.058], [9.405, 8.804, 17.111], [2.307, 9.523, 12.37], [6.417, 5.714, 14.922], [2.903, 8.783, 15.138], [2.184, 2.131, 16.636], [10.089, 1.779, 10.334], [4.45, 2.752, 12.651], [2.492, 6.359, 15.762], [9.105, 7.033, 12.876], [0.917, -0.04, 17.069]]}, "run_times": ["melt and quench of 2 cells with the learned potential PET-MAD, 64 runs (162 atoms): 2,388 to 5,431 s each on 4 vCPUs (AMD EPYC, Intel Xeon).", "r²SCAN relaxation, 127 runs (162 atoms): 102 to 823 s each on 16 vCPUs (AMD EPYC, Intel Xeon).", "HSE06 single point, 4 runs (162 atoms): 502 to 1,070 s each on 16 vCPUs (AMD EPYC, Intel Xeon)."]}